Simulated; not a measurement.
{"formula": "Ba2V4Te3O18", "space_group": "C2/c", "property": "relaxed structure and formation energy", "method": {"name": "r²SCAN", "program": "dft", "known_error": "On oxides and halides in our tests, it missed measured formation enthalpies by 0.07 eV per atom and volumes by 1% on average. Its competing phases and elements may have used any of our builds. Put on one zero, their energies agreed within 0.13 meV per atom in nine of ten, but about one magnetic run in fifty ended in another state."}, "notes": ["The values with spin–orbit coupling rest on a further run, with no atom moved. All the others leave it out.", "The hull is built from a list of measured and predicted phases of these elements, in the same method. Most of those were relaxed by a learned potential and then loosely by DFT, which in a few left the potential's cell as it was.", "In our tests the cohesive energies of 22 transition metals missed by 0.4 eV per atom on average, and a compound carries its elements' errors in proportion.", "A label such as V1 counts that element's sites, in the structure's order.", "The formation energy is relative to bcc Ba, bcc V, trigonal Te and O₂ molecules.", "Our list of phases has no other structure of this formula, so none was compared.", "In our tests on thirteen oxides of pentavalent V, the gap in r²SCAN was from 13% narrower than the measured one to 30% wider, and more often wider."], "values": {"formation_energy_eV_per_atom": -2.259, "energy_above_hull_meV_per_atom": 0, "cohesive_energy_eV_per_atom": 5.25, "band_gap_eV": 3.2, "gap_is_direct": false, "least_direct_gap_eV": 3.23, "density_g_per_cm3": 4.62, "volume_Å3_per_atom": 15.3, "magnetic_order": "none", "formation_energy_with_spin_orbit_eV_per_atom": -2.252, "band_gap_with_spin_orbit_eV": 3.19, "least_direct_gap_with_spin_orbit_eV": 3.23, "dimensions_of_bonding": 3, "is_polar": false, "nearest_neighbours_Å": {"V–O": 1.64, "Te–O": 1.88, "Ba–O": 2.69}, "neighbours": {"Ba": "10 O at 2.69 to 3.08 Å", "V1": "5 O (4 at 1.65 to 1.89 and 1 at 2.12 Å) [VO₅ square pyramid]", "V2": "4 O at 1.64 to 1.83 Å [VO₄ tetrahedron, uneven bonds, angles 106 to 114°]", "Te1": "4 O (2 at 1.88 and 2 at 2.11 Å, the nearest two 96° apart)", "Te2": "4 O at 1.89 to 2.10 Å", "O1": "2 V at 1.86 and 2.12 Å and 1 Te at 2.10 Å", "O2, O6 and O8": "1 Te at 1.88 to 2.07 Å, 1 V at 1.77 to 1.89 Å (Te–O–V 130 to 136°) and 1 Ba at 2.89 to 3.07 Å", "O3 and O4": "1 V at 1.65 to 1.66 Å and 1 Ba at 2.77 to 2.81 Å", "O5": "2 Te at 1.89 and 2.11 Å (129° apart) and 1 Ba at 2.82 Å", "O7 and O9": "1 V at 1.64 to 1.65 Å and 2 Ba at 2.69 to 3.08 Å"}, "shortest_distances_of_other_pairs_Å": {"V–V": 3.18, "Ba–V": 3.47}, "lowest_mixture_of_other_formulas": [{"formula": "BaV2TeO8", "space_group": "P2_1/c", "share_of_atoms": 0.889, "formation_energy_eV_per_atom": -2.402, "structure_is_from": "the Materials Project"}, {"formula": "TeO2", "space_group": "P4_32_12", "share_of_atoms": 0.111, "formation_energy_eV_per_atom": -1.056, "structure_is_from": "the Materials Project"}], "energy_above_that_mixture_meV_per_atom": -6}, "measured": ["Measured at an unlisted temperature: a = 19.810 Å, b = 5.619 Å, c = 14.817 Å and β = 98.87° (Liang et al., Journal of Solid State Chemistry, 2017; COD 1560485). The relaxed volume is 1.4% larger. In the measured cell, the relaxed fractional coordinates put every atom within 0.10 Å of its measured place.", "Measured: volume 15.09 Å³/atom (293 K, diffraction)."], "structure": {"cell": {"a": 19.897, "b": 5.672, "c": 14.824, "beta": 99.09}, "sites": [["Ba", "8f", 0.1648, 0.0761, 0.2937], ["V", "8f", 0.0169, 0.1014, 0.101], ["V", "8f", 0.2264, 0.0269, 0.0881], ["Te", "4e", 0, 0.635, 0.25], ["Te", "8f", 0.1102, 0.3965, 0.9681], ["O", "8f", 0.0264, 0.1814, 0.9822], ["O", "8f", 0.0442, 0.1438, 0.6848], ["O", "8f", 0.054, 0.2205, 0.3764], ["O", "8f", 0.0793, 0.278, 0.1483], ["O", "8f", 0.0909, 0.3157, 0.843], ["O", "8f", 0.167, 0.1209, 0.9872], ["O", "8f", 0.1962, 0.1863, 0.6443], ["O", "8f", 0.1942, 0.4258, 0.4359], ["O", "8f", 0.2371, 0.252, 0.1593]], "relaxed_in": "r²SCAN", "before_relaxation": {"source": "a measured one from the Crystallography Open Database", "space_group": "C2/c", "cell": {"a": 19.81, "b": 5.619, "c": 14.817, "beta": 98.87}, "sites": [["Ba", "8f", 0.164, 0.0646, 0.2953], ["V", "8f", 0.0176, 0.0934, 0.1012], ["V", "8f", 0.2258, 0.0166, 0.0868], ["Te", "4e", 0, 0.6253, 0.25], ["Te", "8f", 0.1101, 0.3997, 0.9691], ["O", "8f", 0.0253, 0.1855, 0.9816], ["O", "8f", 0.0456, 0.155, 0.6861], ["O", "8f", 0.0528, 0.2106, 0.3734], ["O", "8f", 0.0802, 0.2718, 0.1486], ["O", "8f", 0.0906, 0.3262, 0.8438], ["O", "8f", 0.1667, 0.1241, 0.9864], ["O", "8f", 0.1944, 0.2002, 0.6409], ["O", "8f", 0.1944, 0.4144, 0.4371], ["O", "8f", 0.237, 0.2387, 0.1606]]}}, "notes_on_the_results": {"notes": ["DFT reaches this structure both by itself and after a learned potential has taken the relaxation's first steps. No distortion of lower symmetry was looked for, except any that an order of spins or orbitals brings, so the crystal may be unstable against one.", "Through its 10 O, Ba shares edges with 2 Ba, 3 V and 2 Te, and corners with 3 V and 1 Te. Through its 5 O, V1 shares edges with 1 Ba and 1 V, and corners with 1 Ba and 3 Te. Through its 4 O, V2 shares edges with 2 Ba, and corners with 2 Ba and 2 Te. Through its 4 O, Te1 shares edges with 2 Ba, and corners with 2 V and 2 Te (Te–O–Te 129°). Through its 4 O, Te2 shares an edge with 1 Ba, and corners with 1 Ba, 4 V and 1 Te (Te–O–Te 129°).", "The relaxed crystal is itself among the listed phases, and the Materials Project or the COD lists a sample in its space group.", "No moments survive from a start with parallel spins.", "The band gap is indirect, from the zone-boundary point k = (0.5, 0.5, 0) to a point near k = (0, 0.14, 0). The least direct gap lies at the zone-boundary point k = (0.5, 0.5, 0). Here k is in the reciprocal axes of the conventional cell."]}, "run_times": {"relaxation_and_ground_state": ["The learned potential PET-OMat, first guess at the structure, which DFT may not use (54 atoms): 11 s on 4 vCPUs (Intel Xeon).", "r²SCAN single point, 3 runs (54 atoms): from 15 s (15 k-points, spin-polarised) to 33 s (60 k-points) on 16 vCPUs, summing to 75 s.", "r²SCAN single point (54 atoms, 10 k-points): 24 s on 4 vCPUs (AMD EPYC).", "r²SCAN relaxation, 2 runs (54 atoms): 28 s (15 k-points, 10 steps) and 28 s (10 k-points, 8 steps) on 16 vCPUs.", "r²SCAN single point with band energies, 2 runs (54 atoms, 15 k-points): 28 s (bands at 38 k-points) and 31 s (bands at 45 k-points) on 16 vCPUs (AMD EPYC).", "r²SCAN+SOC single point with band energies (54 atoms, 10 k-points, bands at 10 k-points): 69 s on 16 vCPUs (Intel Xeon).", "Together these used 71 vCPU-minutes."]}}